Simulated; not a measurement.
{"formula": "ScCoAl5", "space_group": "P4/mmm", "property": "relaxed structure and formation energy", "method": {"name": "r²SCAN", "program": "dft", "known_error": "On alloys and other crystals with few anions or none in our tests, it missed measured formation enthalpies by 0.05 eV per atom and volumes by 1.5% on average."}, "notes": ["A learned potential took the relaxation's first steps, and DFT finished it. No distortion of lower symmetry was looked for, except any that an order of spins or orbitals brings, so the crystal may be unstable against one.", "The hull is built from a list of measured and predicted phases of these elements, in the same method. Most of those were relaxed by a learned potential and then loosely by DFT, which in a few left the potential's cell as it was.", "In our tests the cohesive energies of 22 transition metals missed by 0.4 eV per atom on average, and a compound carries its elements' errors in proportion.", "The states at the Fermi level are averaged over about 0.1 eV.", "A label such as Al1 counts that element's sites, in the structure's order.", "Our list of phases has no other structure of this formula, so none was compared.", "r²SCAN puts the magnetic metals Cr, Fe and Co too low in energy beside many of their compounds, so one that has been made can seem unstable, most of all where that element is among its competing phases. In our tests, the formation energies of CoSb, Co₂P, Zr₂Co, HfCo₂, FeGe, FeSi and Cr₃Si lay about 0.1 to 0.2 eV per atom above measured ones, but those of Pt's alloys with Cr or Fe (CrPt₃, FePt, FePt₃ and Fe₃Pt) lay about as far below."], "values": {"formation_energy_eV_per_atom": -0.477, "energy_above_hull_meV_per_atom": 0, "cohesive_energy_eV_per_atom": 4.29, "band_gap_eV": 0.0, "states_at_fermi_level_per_eV_per_atom": 0.3, "unenhanced_sommerfeld_coefficient_mJ_per_K2_per_mol_of_atoms": 0.71, "density_g_per_cm3": 3.55, "volume_Å3_per_atom": 15.95, "magnetic_order": "none", "dimensions_of_bonding": 3, "is_polar": false, "nearest_neighbours_Å": {"Co–Al": 2.42, "Al–Al": 2.58, "Sc–Al": 2.88}, "neighbours": {"Sc": "12 Al (8 at 2.88 and 4 at 2.90 Å)", "Co": "8 Al at 2.42 Å [cube]", "Al1": "8 Al at 2.88 Å and 4 Sc at 2.90 Å [cuboctahedron]", "Al2": "2 Co at 2.42 Å, 7 Al (1 at 2.58, 2 at 2.88 and 4 at 2.90 Å) and 2 Sc at 2.88 Å"}, "shortest_distances_of_other_pairs_Å": {"Sc–Co": 3.32}, "lowest_mixture_of_other_formulas": [{"formula": "Sc2CoAl8", "space_group": "P4/mmm", "share_of_atoms": 0.688, "formation_energy_eV_per_atom": -0.478, "structure_is_from": "Alexandria"}, {"formula": "Co2Al5", "space_group": "P6_3/mmc", "share_of_atoms": 0.188, "formation_energy_eV_per_atom": -0.408, "structure_is_from": "the Materials Project"}, {"formula": "Sc2Co3Al9", "space_group": "Cmcm", "share_of_atoms": 0.125, "formation_energy_eV_per_atom": -0.539, "structure_is_from": "the Materials Project"}], "energy_above_that_mixture_meV_per_atom": -4}, "structure": {"cell": {"a": 4.103, "c": 6.632}, "sites": [["Sc", "1a", 0, 0, 0], ["Co", "1b", 0, 0, 0.5], ["Al", "1c", 0.5, 0.5, 0], ["Al", "4i", 0, 0.5, 0.3056]], "relaxed_in": "r²SCAN", "before_relaxation": {"source": "a calculated one from the Alexandria database", "space_group": "P4/mmm", "cell": {"a": 4.122, "c": 6.669}, "sites": [["Sc", "1a", 0, 0, 0], ["Co", "1b", 0, 0, 0.5], ["Al", "1c", 0.5, 0.5, 0], ["Al", "4i", 0, 0.5, 0.3041]]}}, "notes_on_the_results": {"notes": ["The formation energy is relative to hcp Sc (ferromagnetic in r²SCAN, unlike the real metal; the moments lower it by about 40 meV per atom), ferromagnetic fcc Co (lower in r²SCAN than its usual form) and fcc Al.", "The relaxed crystal is itself among the listed phases, one built by analogy with a form of ScCoGa₅.", "No lower state came from starting with parallel or opposed spins."]}, "run_times": {"relaxation_and_ground_state": ["The learned potential PET-OMat, first guess at the structure, which DFT may not use (7 atoms): 10 s on 4 vCPUs (AMD EPYC).", "r²SCAN single point, 10 runs: from 2 s (7 atoms, 294 k-points, light settings) to 27 s (14 atoms, 144 k-points, spin-polarised, light settings) on 4 vCPUs (AMD EPYC), summing to 1.8 min.", "r²SCAN relaxation (7 atoms, 384 k-points, 5 steps): 19 s on 4 vCPUs (AMD EPYC).", "r²SCAN single point with band energies (7 atoms, 384 k-points, bands at 193 k-points): 8 s on 4 vCPUs (AMD EPYC).", "Together these used 9.6 vCPU-minutes."]}}